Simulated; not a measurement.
{"formula": "Pd9In2Ga", "space_group": "P4/mmm", "property": "relaxed structure and formation energy", "method": {"name": "r²SCAN", "program": "dft", "known_error": "On alloys and other crystals with few anions or none in our tests, it missed measured formation enthalpies by 0.05 eV per atom and volumes by 1.5% on average. Its competing phases and elements may have used any of our builds. Put on one zero, their energies agreed within 0.13 meV per atom in nine of ten, but about one magnetic run in fifty ended in another state."}, "notes": ["A learned potential took the relaxation's first steps, and DFT finished it. No distortion of lower symmetry was looked for, except any that an order of spins or orbitals brings, so the crystal may be unstable against one.", "The hull is built from a list of measured and predicted phases of these elements, in the same method. Most of those were relaxed by a learned potential and then loosely by DFT, which in a few left the potential's cell as it was.", "In our tests the cohesive energies of 22 transition metals missed by 0.4 eV per atom on average, and a compound carries its elements' errors in proportion.", "The states at the Fermi level are averaged over about 0.1 eV.", "A label such as Pd1 counts that element's sites, in the structure's order.", "The formation energy is relative to fcc Pd (ferromagnetic in r²SCAN, unlike the real metal; the moments lower that metal by about 10 meV per Pd atom), tetragonal In and α-Ga.", "Our list of phases has no other structure of this formula, so none was compared."], "values": {"formation_energy_eV_per_atom": -0.462, "energy_above_hull_meV_per_atom": 43, "cohesive_energy_eV_per_atom": 4.17, "band_gap_eV": 0.0, "states_at_fermi_level_per_eV_per_atom": 0.76, "unenhanced_sommerfeld_coefficient_mJ_per_K2_per_mol_of_atoms": 1.78, "density_g_per_cm3": 11.19, "volume_Å3_per_atom": 15.55, "magnetic_order": "none", "dimensions_of_bonding": 3, "is_polar": false, "nearest_neighbours_Å": {"Pd–Ga": 2.72, "Pd–Pd": 2.72, "Pd–In": 2.82}, "neighbours": {"Pd1": "8 Pd at 2.72 Å and 4 Ga at 2.82 Å [cuboctahedron]", "Pd2": "8 Pd (4 at 2.82 and 4 at 2.83 Å) and 4 In at 2.83 Å [cuboctahedron]", "Pd3": "4 In at 2.82 Å and 8 Pd at 2.83 Å [cuboctahedron]", "Pd4": "8 Pd (2 at 2.72, 4 at 2.82 and 2 at 2.83 Å), 2 Ga at 2.72 Å and 2 In at 2.84 Å [cuboctahedron]", "In": "12 Pd (4 at 2.82, 4 at 2.83 and 4 at 2.84 Å) [cuboctahedron]", "Ga": "12 Pd (8 at 2.72 and 4 at 2.82 Å) [cuboctahedron]"}, "shortest_distances_of_other_pairs_Å": {"In–Ga": 3.87, "In–In": 3.98, "Ga–Ga": 3.98}, "lowest_mixture_of_other_formulas": [{"formula": "Pd3In", "space_group": "I4/mmm", "share_of_atoms": 0.533, "formation_energy_eV_per_atom": -0.503, "structure_is_from": "the Materials Project"}, {"formula": "Pd13Ga5", "space_group": "C2/m", "share_of_atoms": 0.3, "formation_energy_eV_per_atom": -0.558, "structure_is_from": "the Materials Project"}, {"formula": "Pd4In", "space_group": "I4/m", "share_of_atoms": 0.167, "formation_energy_eV_per_atom": -0.414, "structure_is_from": "our own calculations"}], "energy_above_that_mixture_meV_per_atom": 43}, "structure": {"cell": {"a": 3.983, "c": 11.76}, "sites": [["Pd", "1a", 0, 0, 0], ["Pd", "2e", 0, 0.5, 0.5], ["Pd", "2g", 0, 0, 0.3286], ["Pd", "4i", 0, 0.5, 0.1572], ["In", "2h", 0.5, 0.5, 0.3291], ["Ga", "1c", 0.5, 0.5, 0]], "relaxed_in": "r²SCAN", "before_relaxation": {"source": "a calculated one from the Alexandria database", "space_group": "P4/mmm", "cell": {"a": 4.01, "c": 11.931}, "sites": [["Pd", "1a", 0, 0, 0], ["Pd", "2e", 0, 0.5, 0.5], ["Pd", "2g", 0, 0, 0.3285], ["Pd", "4i", 0, 0.5, 0.1574], ["In", "2h", 0.5, 0.5, 0.3293], ["Ga", "1c", 0.5, 0.5, 0]]}}, "notes_on_the_results": {"notes": ["No lower state came from starting with parallel or opposed spins."]}, "run_times": {"relaxation_and_ground_state": ["The learned potential PET-MAD, first guess at the structure, which DFT may not use (12 atoms): 11 s on 4 vCPUs (Intel Xeon).", "r²SCAN single point, 12 runs (12 atoms): from 6 s (243 k-points, light settings) to 12 s (243 k-points, spin-polarised, light settings) on 4 vCPUs (AMD EPYC), summing to 2.1 min.", "r²SCAN single point, 2 runs (12 atoms, 243 k-points, spin-polarised, light settings): 9 to 24 s each on 16 vCPUs.", "r²SCAN relaxation, 2 runs (12 atoms): 9 s (196 k-points, 4 steps) and 24 s (486 k-points, 6 steps) on 16 vCPUs (Intel Xeon).", "r²SCAN single point with band energies (12 atoms, 256 k-points, bands at 126 k-points): 22 s on 16 vCPUs (AMD EPYC).", "Together these used 33 vCPU-minutes."]}}